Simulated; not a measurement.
{"material": "amorphous HfO₂", "defect": "holes trapped by the film itself, singly and as a closed-shell pair", "method": "These results are calculated by density functional theory, in the hybrid HSE06 unless a key names another functional. The film is modelled by 6 periodic cells, with no surface, which were chosen from 12 for a low energy and a wide gap. First the learned potential PET-MAD-S 1.6 quenched them from the melt at about 70 K/ps, with springs to keep hot anions from pairing. r²SCAN then aged each by keeping whichever of over 100 local disturbances lowered it, and r²SCAN+rVV10 relaxed it to zero stress. Plain r²SCAN then relaxed its atoms once more. Each site is one cell, with the deepest trap that was found in it at each charge. A pair can lie elsewhere than a single carrier, or switch several bonds, so U needn't be one trap's. Our plane-wave PAW DFT code relaxed each charge at fixed volume and spin, first in r²SCAN (500 eV) from distorted starts and from the neighbouring charges' structures, and then in HSE06 (450 eV) from the best of those, at Γ. Spin–orbit coupling and zero-point motion are left out. Charged cells have Kumagai and Oba's correction, and vertical levels that of Gake et al., both in our own code, with the film's dielectric constants from perturbation theory in r²SCAN, at Γ in one to three of its cells.", "known_error": "In our tests, mostly on vacancies, H and main-group guests in oxides and nitrides, a site's thermodynamic level in HSE06 moved by 0.05 eV in VASP at the same structures (root mean square), by 0.2 in a cell four times as large, and by 0.2 with 60% more starts, which moved a mean of six sites by 0.1. Most hardly moved, and a few by 1 eV or more. Those starts moved HSE06's vertical levels by 0.4 eV, and formation energies in both HSE06 and r²SCAN by 0.2, apart from two sites in Si₃N₄. Where we compared them, HSE06's gaps of such cells lay from about 1.5 eV under measured ones (SiO₂ and AlN) to about 1 over (Nb₂O₅), so whether a level near an edge is in a real film's gap isn't settled.", "check_against_measurements": "In HSE06, eleven vertical levels in amorphous oxides were 0.9 eV from measured absorption, photoemission and detrapping energies (root mean square), which misses our bar of 0.6, though an absorption also has the attraction that these leave out. The error in a change was 1.2 eV, against 2.1 for predicting none. HSE06's thermodynamic levels in two silicate glasses failed against redox potentials in melts: under 80% of pairs were in order, and changes were worse than predicting none. A melt compensates each charge and these cells don't, and the errors follow the defect's charge, by about 1 eV for each unit.", "definitions": "A level is the Fermi level at which two relaxed charges are equal in energy, whatever barrier lies between them. A vertical level keeps the atoms of its first charge, and has no attraction between electron and hole. Each method's edges are its own highest filled and lowest empty levels of the same cell with nothing added. They can be tail states, and they and the film's own traps can lie on the miscoordinated atoms that a fast quench leaves. U is the level at which a charge gains an electron less that at which it loses one. A carrier counts as spread if under about half of it lies in a sphere of 15 atoms' volume. So small a cell can't hold a shallow, hydrogen-like state. A state with no unpaired electron is spin-restricted. Each method has its own state of each charge, which is the lowest that it found, except that one with a spread carrier has to be 0.7 eV lower to count. Charges that weren't tried can be lower, as the film itself can trap further carriers. A bond is any contact within 0.45 Å of the covalent radii's sum that no third atom bridges at over 80°. An atom's spin or share is that in its Voronoi cell.", "charges_tried": ["+2", "+1", "0"], "site": "4 of 6", "the_host_cells_atoms_by_number_of_bonds_in_r2scan": {"Hf": {"5": 1, "6": 12, "7": 23}, "O": {"2": 1, "3": 48, "4": 23}}, "structure_before_relaxing_made_from_the_r2scan_host": {"lattice_angstrom": [[10.731, 0.354, -0.204], [0.352, 11.184, -0.263], [-0.196, -0.263, 11.079]], "positions_angstrom": {"Hf1": [8.15, 4.39, 10.36], "Hf2": [6.52, 8.17, 0.96], "Hf3": [5.05, 9.75, 4.28], "Hf4": [5.68, 4.62, 1.51], "Hf5": [9.13, 2.59, 6.93], "Hf6": [9.93, 0.0, 9.22], "Hf7": [9.82, 0.9, 3.98], "Hf8": [9.76, 9.43, 1.29], "Hf9": [4.0, 7.22, 2.78], "Hf10": [4.37, 0.43, 7.4], "Hf11": [1.1, 4.89, 3.71], "Hf12": [6.21, 9.71, 9.57], "Hf13": [2.88, 9.16, 7.96], "Hf14": [6.88, 1.65, 9.15], "Hf15": [8.8, 4.62, 2.67], "Hf16": [0.75, 5.02, 8.54], "Hf17": [2.84, 2.95, 1.49], "Hf18": [4.22, 3.53, 9.6], "Hf19": [8.93, 1.56, 1.19], "Hf20": [5.09, 0.73, 1.25], "Hf21": [7.72, 10.66, 6.11], "Hf22": [0.79, 6.07, 0.69], "Hf23": [3.02, 6.62, 5.92], "Hf24": [1.5, 8.84, 3.81], "Hf25": [3.48, 6.77, 10.52], "Hf26": [1.32, 0.41, 6.57], "Hf27": [8.81, 7.66, 9.38], "Hf28": [3.44, 3.35, 5.3], "Hf29": [8.58, 8.11, 4.08], "Hf30": [6.67, 1.88, 3.67], "Hf31": [6.2, 4.93, 4.94], "Hf32": [9.03, 5.56, 6.01], "Hf33": [1.25, 0.03, 1.23], "Hf34": [10.7, 8.42, 6.75], "Hf35": [1.67, 1.64, 9.66], "Hf36": [5.88, 6.75, 8.15], "O37": [5.63, 9.95, 0.49], "O38": [5.1, 6.67, 1.01], "O39": [7.47, 6.11, 9.5], "O40": [10.81, 1.42, 2.28], "O41": [2.19, 3.48, 8.79], "O42": [7.95, 0.95, 5.09], "O43": [9.07, 11.05, 2.36], "O44": [10.54, 1.93, 5.62], "O45": [8.76, 2.49, 3.21], "O46": [7.03, 6.04, 6.59], "O47": [2.13, 6.72, 3.82], "O48": [0.91, 9.97, 7.49], "O49": [4.83, 2.74, 2.04], "O50": [7.5, 5.55, 1.09], "O51": [7.88, 6.13, 4.14], "O52": [3.53, 10.28, 5.97], "O53": [2.49, 0.38, 8.3], "O54": [5.38, 7.78, 9.98], "O55": [5.5, 0.1, 5.78], "O56": [1.67, 4.58, 1.75], "O57": [1.22, 2.21, 0.44], "O58": [6.34, -0.13, 8.14], "O59": [2.55, 7.16, 1.2], "O60": [5.06, 2.26, 8.2], "O61": [8.18, 8.28, 2.1], "O62": [4.12, 7.58, 7.42], "O63": [6.98, 1.55, 1.65], "O64": [10.22, 4.3, 7.11], "O65": [2.44, 3.2, 3.6], "O66": [2.91, 1.73, 6.24], "O67": [9.73, 9.28, 8.5], "O68": [1.78, 5.71, 10.11], "O69": [10.23, 11.03, 0.0], "O70": [3.05, 0.75, 1.72], "O71": [9.72, 6.76, 7.74], "O72": [7.91, 3.78, 5.74], "O73": [10.1, 5.19, 10.02], "O74": [3.5, 1.85, 10.62], "O75": [8.49, 0.78, 7.7], "O76": [9.36, 9.54, 5.64], "O77": [4.84, 5.41, 3.28], "O78": [4.58, 10.01, 8.48], "O79": [1.73, 8.3, 5.84], "O80": [1.09, 10.66, 4.57], "O81": [3.34, 9.27, 3.18], "O82": [6.86, 3.97, 3.11], "O83": [3.91, 4.5, 0.41], "O84": [5.89, 0.49, 10.49], "O85": [5.64, 8.46, 2.71], "O86": [1.08, 9.51, 1.84], "O87": [5.39, 2.95, 4.89], "O88": [10.1, 4.61, 4.29], "O89": [6.19, 3.38, 10.49], "O90": [7.15, 8.39, 8.21], "O91": [10.33, 7.99, -0.09], "O92": [2.65, 8.36, 9.71], "O93": [4.42, 7.64, 4.81], "O94": [6.98, 9.12, 4.89], "O95": [10.78, 1.75, 8.21], "O96": [1.06, -0.29, 10.27], "O97": [4.49, 5.06, 6.08], "O98": [8.91, 12.51, 9.95], "O99": [8.02, 9.16, -0.31], "O100": [4.52, 5.47, 9.13], "O101": [-0.42, 8.39, 3.39], "O102": [1.52, 6.6, 7.56], "O103": [5.43, 0.21, 3.24], "O104": [2.0, 4.79, 5.6], "O105": [8.94, 3.34, 11.97], "O106": [10.29, 6.02, 2.15], "O107": [8.04, 3.32, 8.59], "O108": [10.03, 7.14, 5.25]}}, "gap_in_hse06_ev": 5.55, "gap_in_r2scan_ev": 4.42, "levels": [{"charges": "+2/+1", "above_valence_edge_in_hse06_ev": 2.08, "below_conduction_edge_in_hse06_ev": 3.47, "above_valence_edge_in_r2scan_ev": 1.24}, {"charges": "+1/0", "above_valence_edge_in_hse06_ev": 1.01, "below_conduction_edge_in_hse06_ev": 4.54, "above_valence_edge_in_r2scan_ev": 0.41}, {"charges": "+2/0", "above_valence_edge_in_hse06_ev": 1.55, "below_conduction_edge_in_hse06_ev": 4.0, "above_valence_edge_in_r2scan_ev": 0.83}], "vertical_levels": [{"from_charge": "+1", "to_charge": "0", "above_valence_edge_in_hse06_ev": 2.62, "below_conduction_edge_in_hse06_ev": 2.93}], "u_by_charge_in_hse06_ev": {"+1": -1.08}, "states_in_hse06": [{"charge": "+2", "unpaired_electrons": 0, "carriers": "bound", "lowest_of_the_charges_tried_at_fermi_levels": "below 1.55 eV", "correction_included_in_hse06_ev": 0.34, "new_bonds_between_anions": ["O43–O63 at 1.44 Å"], "trapped_pairs": [{"what": "two holes, in a new bond", "mainly_on": [{"atom": "O43", "bonds": "O at 1.45, Hf at 2.27, Hf at 2.31, Hf at 2.39 Å"}, {"atom": "O63", "bonds": "O at 1.45, Hf at 2.19, Hf at 2.48 Å"}]}], "other_minima": [{"uncorrected_energy_over_this_in_hse06_ev": 0.99, "unpaired_electrons": 0}], "unpaired_electrons_tried_in_either_method": [0], "starts": {"HSE06": 2, "r²SCAN": 23}, "largest_force_ev_per_angstrom": 0.015, "relaxed_positions_of_atoms_that_moved_over_0.15_angstrom": {"Hf3": [4.88, 9.81, 4.24], "Hf4": [5.81, 4.51, 1.61], "Hf5": [9.26, 2.67, 6.99], "Hf7": [9.87, 0.74, 3.86], "Hf8": [9.62, 9.47, 1.1], "Hf13": [2.78, 9.42, 8.54], "Hf15": [8.91, 4.54, 2.63], "Hf19": [9.91, 1.75, 0.95], "Hf20": [4.98, 0.66, 1.14], "Hf22": [0.86, 6.39, 0.87], "Hf23": [2.97, 6.81, 6.09], "Hf24": [1.34, 8.8, 3.72], "Hf27": [8.75, 7.57, 9.26], "Hf28": [3.42, 3.54, 5.42], "Hf29": [8.48, 8.26, 4.1], "Hf30": [6.25, 1.67, 3.85], "Hf33": [1.63, -0.93, 1.07], "O38": [5.23, 6.57, 1.02], "O40": [11.09, 0.44, 2.17], "O41": [2.17, 3.52, 8.99], "O42": [7.95, 0.84, 4.74], "O43": [8.81, 11.54, 1.72], "O44": [10.45, 1.77, 5.58], "O45": [9.69, 2.52, 2.87], "O49": [4.97, 2.54, 2.11], "O50": [7.58, 5.44, 1.17], "O52": [3.62, 10.44, 5.84], "O55": [5.55, 0.44, 5.63], "O57": [1.04, 2.14, 0.47], "O59": [2.81, 6.98, 1.26], "O62": [3.92, 7.72, 7.69], "O63": [7.26, 1.16, 1.97], "O65": [2.56, 3.31, 3.61], "O68": [1.73, 5.91, 10.2], "O69": [10.62, 10.76, -0.2], "O70": [2.98, 0.51, 1.46], "O73": [10.0, 5.31, 9.87], "O76": [9.23, 9.54, 5.73], "O77": [5.01, 5.39, 3.34], "O78": [4.55, 10.18, 8.6], "O79": [1.57, 8.24, 5.65], "O81": [3.08, 9.34, 2.9], "O82": [7.06, 3.73, 3.19], "O83": [3.98, 4.39, 0.57], "O86": [0.88, 8.51, 1.65], "O87": [5.33, 3.07, 5.01], "O91": [10.05, 7.87, -0.13], "O92": [2.7, 8.58, 10.38], "O93": [4.24, 7.83, 4.81], "O94": [6.85, 9.25, 4.86], "O96": [1.29, -0.42, 10.15], "O97": [4.53, 5.28, 6.14], "O98": [9.06, 12.32, 9.97], "O101": [-0.76, 9.27, 3.44], "O102": [1.46, 6.75, 7.66], "O103": [5.12, 0.13, 3.18], "O104": [2.01, 4.97, 5.63], "O105": [9.09, 3.42, 11.82], "O108": [10.0, 7.27, 5.09]}}, {"charge": "+1", "unpaired_electrons": 1, "carriers": "bound", "correction_included_in_hse06_ev": 0.1, "atoms_with_most_spin": [{"atom": "O93", "spin": 0.69, "bonds": "Hf at 2.18, Hf at 2.23, Hf at 2.29 Å"}, {"atom": "O81", "spin": 0.3, "bonds": "Hf at 2.01, Hf at 2.12, Hf at 2.16 Å"}], "other_minima": [{"uncorrected_energy_over_this_in_hse06_ev": 0.12, "unpaired_electrons": 1}, {"uncorrected_energy_over_this_in_hse06_ev": 0.32, "unpaired_electrons": 1}, {"uncorrected_energy_over_this_in_hse06_ev": 0.35, "unpaired_electrons": 1}], "unpaired_electrons_tried_in_either_method": [1], "starts": {"HSE06": 6, "r²SCAN": 10}, "largest_force_ev_per_angstrom": 0.028, "relaxed_positions_of_atoms_that_moved_over_0.15_angstrom": {"Hf3": [5.11, 9.88, 4.21], "Hf23": [2.9, 6.54, 5.97], "O81": [3.32, 9.17, 3.31], "O93": [4.28, 7.82, 4.77]}}, {"charge": "0", "unpaired_electrons": 0, "lowest_of_the_charges_tried_at_fermi_levels": "above 1.55 eV", "unpaired_electrons_tried_in_either_method": [0], "starts": {"HSE06": 2, "r²SCAN": 6}, "largest_force_ev_per_angstrom": 0.023}]}